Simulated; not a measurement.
{"material": "amorphous Hf₅₆La₄₄ oxynitride with 24% N", "nominal_atomic_percent": {"Hf": 21.63, "La": 16.99, "N": 14.73, "O": 46.65}, "how_its_cells_were_made": "The learned potential PET-MAD-S 1.6 cooled 6 melts of about 101 atoms (starting temperature 4400 to 4500 K) at 97 to 99 K/ps, with its pressure corrected to DFT's, to 45% of their starting temperature, and then to 300 K in a few ps. VASP, in r²SCAN+rVV10 without spin, then relaxed each glass's atoms and volume at 0 K. Springs kept the hot anions from pairing. So fast a quench leaves more disorder than a real glass has, and the composition may really crystallise or unmix.", "cell": "Number 5 of 6. One cell's values scatter about the glass's.", "atoms_in_the_cell": {"Hf": 21, "La": 18, "N": 14, "O": 48}, "structure": {"method": "A learned potential's quench, last relaxed in r²SCAN+rVV10 by our DFT code.", "cubic_cell_side_angstrom": 11.469, "positions_angstrom": {"Hf": [[1.29, 6.03, 4.98], [11.42, 6.35, 0.32], [0.45, 3.33, 2.93], [10.4, 3.97, 9.94], [0.28, 9.37, 9.46], [2.97, 8.34, 11.34], [9.47, 6.25, 3.63], [4.45, 3.95, 4.15], [6.08, 7.42, 2.61], [4.84, 5.38, 10.04], [3.72, 8.36, 4.93], [8.05, 4.86, 0.51], [2.25, 11.26, 5.49], [3.12, 1.36, 2.74], [3.84, 2.42, 8.03], [7.34, 3.04, 8.89], [8.34, 1.35, 0.01], [1.77, 3.48, 11.14], [1.63, 2.88, 5.69], [10.71, 8.96, 6.39], [6.2, 8.18, 11.13]], "La": [[5.89, 10.98, 2.66], [5.66, 0.45, 6.18], [3.21, 11.37, 10.28], [8.64, 6.77, 8.94], [5.74, 5.15, 6.65], [1.65, 6.13, 8.36], [11.4, 1.1, 8.12], [7.43, 8.51, 5.54], [5.17, 2.42, 0.3], [10.44, 0.26, 4.4], [0.09, 0.4, 0.63], [9.17, 9.07, 1.07], [0.99, 8.81, 2.65], [7.84, 2.59, 3.41], [9.79, 4.26, 6.52], [4.52, 8.75, 8.15], [3.05, 5.66, 1.96], [8.19, 10.52, 8.92]], "N": [[7.06, 1.45, 1.54], [6.6, 4.1, 10.6], [1.71, 7.21, 0.89], [0.43, 10.58, 5.93], [2.2, 1.44, 7.05], [9.52, 5.67, 10.95], [1.48, 1.45, 4.11], [2.15, 4.32, 3.99], [4.36, 2.92, 2.5], [4.16, 4.53, 8.43], [0.8, 5.03, 10.3], [5.44, 8.83, 3.89], [9.35, 2.67, 8.57], [9.44, 11.18, 11.24]], "O": [[4.45, 0.51, 8.45], [8.47, 4.84, 2.52], [4.19, 0.51, 4.25], [0.87, 11.28, 9.92], [7.08, 1.21, 9.96], [7.96, 8.74, 10.36], [0.24, 2.39, 10.36], [3.67, 4.43, 11.47], [7.6, 4.82, 7.85], [6.77, 9.19, 1.36], [6.91, 6.54, 0.75], [1.99, 9.98, 0.68], [2.56, 7.01, 6.25], [10.77, 10.44, 2.35], [0.23, 8.02, 7.98], [3.78, 3.26, 5.98], [5.96, 2.48, 7.54], [2.29, 9.11, 9.46], [4.55, 7.59, 1.04], [2.55, 9.82, 4.01], [2.44, 7.19, 3.7], [5.26, 7.48, 6.33], [4.8, 9.46, 10.49], [0.72, 4.6, 1.38], [9.25, 3.12, 0.09], [11.19, 7.43, 4.94], [10.53, 7.17, 2.05], [7.28, 0.51, 4.43], [8.56, 6.1, 5.41], [3.45, 6.89, 9.91], [3.67, 9.95, 6.32], [1.65, 2.2, 1.4], [5.04, 5.83, 3.49], [6.52, 10.08, 7.3], [11.07, 2.31, 5.99], [8.9, 8.44, 7.43], [9.36, 9.77, 5.13], [6.08, 6.98, 9.41], [10.44, 5.31, 8.34], [0.97, 4.7, 6.52], [7.99, 7.64, 3.23], [10.31, 2.12, 2.79], [10.43, 10.39, 8.25], [10.92, 8.24, 10.87], [10.93, 4.8, 4.08], [4.08, 0.44, 1.2], [6.3, 3.61, 4.83], [3.08, 2.29, 10.0]]}}, "density": {"method": "The volume that VASP's r²SCAN+rVV10 gave after the learned potential's quench.", "known_error": "It was 4% from the measured density (root mean square) in 45 oxide glasses and dense films.", "g_per_cm3": 7.94}, "thermal_conductivity": {"method": "Calculated by the harmonic theory of Allen and Feldman, in r²SCAN+rVV10 without spin, by our plane-wave PAW DFT code. That relaxed the cell's atoms again at its volume, to 0.003 eV/Å, and found its force constants by perturbation theory, at 500 eV and Γ. They were interpolated to 4×4×4 wavevectors, with the long-ranged forces of the Born charges. A mode's diffusivity sums its couplings to the others by the heat flux, and we gave that sum's delta function a Gaussian's standard deviation of 0.93 meV, which is four spacings of the lower half of the modes. The modes have Bose–Einstein statistics, and the structure is frozen at every temperature. Anharmonicity, the long free paths of sound waves, any electrons' heat and a film's interfaces are left out.", "known_error": "It usually reads low, and it failed its check on films. For about 55 bulk oxide glasses at room temperature, it gave a median 0.8 of the measured value, and 0.65 to 1.1 for eight in ten. About a quarter of those were measured as diffusivities, which we multiplied by our own heat capacities. For 19 oxide and nitride films the median was 0.8 too, but that range was 0.5 to 1.6, and it predicted the changes between one laboratory's films no better than assuming none. In–Zn and In–Ga–Zn oxides read 0.45 to 0.75, and no oxide of Hf or Zr could be checked. Other temperatures are nearly unchecked, and the cold values can be much lower still, as Si₃N₄'s was at 100 K.", "at_300_k_w_per_m_k": 0.766, "along_x_y_and_z_at_300_k_w_per_m_k": [0.743, 0.78, 0.774], "by_temperature_w_per_m_k": {"100 K": 0.419, "150 K": 0.556, "200 K": 0.653, "250 K": 0.72, "300 K": 0.766, "400 K": 0.821, "500 K": 0.85, "600 K": 0.867}}, "dielectric_response": {"method": "Perturbation theory in r²SCAN+rVV10 by our DFT code, on a shifted 2×2×2 mesh, with the ions' part from the harmonic modes at Γ. One soft mode can dominate that part in a cell.", "known_error": "These weren't themselves checked against measurements. In 356 oxide cells both constants were a median 2% above those of a method in VASP, whose static constant erred by about 25% against measured oxides. That one was 1.6 to 1.8 times too high for five of nine films with much La or Zr, and only 0.4 to 0.6 of the four highest measured constants, those of Nb₂O₅, SrTa₂O₆, LaLuO₃ and a bismuth borate.", "electronic_dielectric_constant": 4.9, "static_dielectric_constant": 22.3, "mean_born_charges_e": {"Hf": 4.61, "La": 4.2, "N": -3.2, "O": -2.66}}, "run_times": ["r²SCAN+rVV10 relaxation, perturbation theory with a field and Allen–Feldman sums in our DFT code (101 atoms): 897 s on 16 vCPUs (AMD EPYC)."]}